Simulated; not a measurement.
{"formula": "BaBi2Nb2O9", "space_group": "I4/mmm", "property": "elastic stiffness", "method": {"name": "r²SCAN, from the stresses under small strains with the atoms relaxed, at 0 K", "program": "dft", "known_error": "In our tests of r²SCAN on semiconductors and insulators without moments, the bulk modulus was typically 6% from the measured one (167 crystals), and the shear modulus 4%, mostly too high (57)."}, "notes": ["The values leave out spin–orbit coupling.", "The remaining notes are on the crystal's structure and ground state.", "The gap in r²SCAN is typically 20 to 30% too narrow, by our tests."], "caution": "Some of these results are doubtful; see the notes after them.", "structure": {"cell": {"a": 3.943, "c": 24.663}, "sites": [["Ba", "2a", 0, 0, 0], ["Bi", "4e", 0, 0, 0.2012], ["Nb", "4e", 0, 0, 0.4105], ["O", "2b", 0, 0, 0.5], ["O", "4d", 0, 0.5, 0.25], ["O", "4e", 0, 0, 0.3351], ["O", "8g", 0, 0.5, 0.0822]], "relaxed_in": "r²SCAN", "starting_structure": "a calculated one from the Open Quantum Materials Database"}, "values": {"bulk_modulus_GPa": null, "shear_modulus_GPa": null, "young_modulus_GPa": null, "poisson_ratio": null, "elastically_stable": null, "elastic_constants_GPa": null, "density_g_per_cm3": 7.67}, "ground_state": {"method": "r²SCAN", "program": "dft", "energy_above_hull_meV_per_atom": 21, "magnetic_order": "none"}, "notes_on_the_results": {"notes": ["A strain of about 1% moves atoms by up to 0.16 Å, too far for the stresses to be taken as linear in it, so there are no reliable elastic constants. The crystal is very soft along that motion, or unstable. Atoms of the site O3, counting that element's sites in the structure's order, move furthest, one of them roughly along a, under the strain ε₂ = +1%, ε₅ = −1.5% (x along a and y in the plane of a and b).", "A linear fit to the stresses all the same gives, in GPa, C₁₁ = 328, C₁₂ = 93.0, C₁₃ = 87.3, C₃₃ = 136, C₄₄ = −82.0, C₆₆ = 85.7 (atoms relaxed under strains of about 1%, x along a and y in the plane of a and b). By those the crystal would be mechanically unstable. These numbers may be far off, and don't count as results.", "The remaining notes are on the crystal's structure and ground state.", "The crystal lies 21 meV per atom above another structure of this formula, one from the Materials Project in space group Cmc2_1."]}, "run_times": {"this_property": ["r²SCAN relaxation in a fixed cell for the elastic constants, 4 runs (14 atoms, 128 k-points): from 10 s (6 steps) to 19 s (9 steps) on 16 vCPUs (AMD EPYC), summing to 60 s."]}}